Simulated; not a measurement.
{"formula": "CsAlPo2", "space_group": "C2/c", "property": "refractive index and optical absorption", "method": {"name": "r²SCAN+rVV10 by independent particles, moved to HSE06's gap, without excitons, local fields, phonons or spin–orbit coupling", "program": "dft", "known_error": "In our tests on 54 crystals with direct gaps over 1.2 eV, it missed the refractive index measured below the gap by 3% on average, while Abbe numbers were about a quarter too high, and absorption near the edge was often only half the measured."}, "notes": ["If p, d or f levels of Po form a band edge, spin–orbit coupling mixes them, which can brighten a weak or forbidden transition, though not one that parity forbids, and can shrink the spread between polarisations.", "The onsets share the error of HSE06's gap. We have no test against measurement on compounds of Po or At, and in our tests on 56 of Tl, Pb or Bi, HSE06 without spin–orbit coupling missed the measured gap by 0.5 eV on average, and was usually too wide.", "The remaining notes are on the crystal's structure and ground state.", "Nearly all the compounds of Po from which the hull is built are copies of like elements' compounds, so a missing competing phase is likelier than usual.", "Without spin–orbit coupling, the gap in r²SCAN+rVV10 of a compound of Pb, Bi or Po can be far wider than the real one, as it is in PbTe and Bi₂Te₃.", "With spin–orbit coupling a gap in r²SCAN+rVV10 is usually too narrow, so it needn't be nearer the real one than the gap without."], "caution": "Some of these results are doubtful; see the notes after them.", "values": {"refractive_index_at_long_wavelengths": 2.47, "electronic_permittivity": 6.08, "refractive_index_at_589_nm": 2.73, "refractive_index_at_589_nm_by_polarisation": {"at 37° from a": 2.63, "along b": 2.76, "at 12° from c": 2.81}, "birefringence_at_long_wavelengths": 0.154, "birefringence_at_589_nm": 0.181, "abbe_number": null, "onset_of_direct_absorption_at_1_per_μm_eV": 2.57, "onset_above_band_gap_eV": 0.29, "onset_of_direct_absorption_at_10_per_μm_eV": 2.89, "direct_absorption_at_589_nm_per_μm": 0, "efficiency_of_an_ideal_solar_cell_0.5_μm_thick_by_direct_absorption_percent": 10.5}, "structure": {"cell": {"a": 8.193, "b": 13.46, "c": 6.733, "beta": 115}, "sites": [["Cs", "4e", 0, 0.1308, 0.25], ["Al", "4e", 0, 0.5021, 0.25], ["Po", "8f", 0.1944, 0.3823, 0.1042]], "relaxed_in": "r²SCAN+rVV10", "starting_structure": "a guess, made by putting other elements into another crystal's structure, with its cell estimated from like compounds, by learned potentials and a fit to DFT's volumes"}, "ground_state": {"method": "r²SCAN+rVV10", "program": "dft", "energy_above_hull_meV_per_atom": 0, "magnetic_order": "none"}, "notes_on_the_results": {"notes": ["Every transition is moved up by 0.25 eV, which makes the least direct gap 2.39 eV, as in HSE06. The band gap in HSE06 is 2.28 eV, and without phonons nothing is absorbed between the two.", "The transition across r²SCAN+rVV10's least direct gap, at Γ, is forbidden or nearly so: its Kane energy 2|p|²/m is under 0.01 eV. The first transition at that point whose mean Kane energy is 1 eV or more lies 0.18 eV higher.", "Some polarisation reaches 1 per μm at 2.50 eV, and at 2.60 eV all of them do, a spread of 0.11 eV. The first polarisation lies at 31° from a and the last along b, 90° apart.", "Up to 9 eV, the mean ε₂, smoothed by 0.1 eV, has a peak of 10 at 4.7 eV.", "The mean index rises by 0.3430 from 656 to 486 nm, for an Abbe number of 5.1, which doesn't count, since the crystal absorbs at or near those wavelengths.", "Sunlight (AM1.5G) offers 9.3 mA/cm² above the band gap of 2.28 eV, of which a film 500 nm thick on a mirror, with no reflection at its front, absorbs 5.8 by direct transitions. With only the radiative loss of a perfect absorber with that gap, a film's efficiency would be 10.5%.", "Spin–orbit coupling, which is left out, narrows the least direct gap by 0.53 eV, and may move the onsets by as much. The absorption at 589 nm could then be much stronger. A solar cell's efficiency could be far from this one."]}, "run_times": {"this_property": ["HSE06 single point with band energies (8 atoms, 36 k-points, bands at 12 k-points): 27 s on 16 vCPUs (AMD EPYC).", "r²SCAN+rVV10 single point with independent-particle optics, 2 runs (8 atoms, 63 k-points): 48 s (1 k-point for the optics, 19 empty bands) and 12 min (56 empty bands, k·p interpolation between the k-points) on 4 vCPUs (Intel Xeon).", "Together these used 58 vCPU-minutes."]}}